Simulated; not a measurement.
{"formula": "Ta3Nb3Pd2", "space_group": "C2/m", "property": "orbital make-up of the electronic states", "method": {"name": "r²SCAN, with Löwdin's projections of the states", "program": "our DFT code", "known_error": "In our tests on 61 crystals, our DFT code and VASP agreed within 0.05 eV on a centre and 1 point on a share nine times in ten, but another choice of orbitals often changes a share by 10 to 60% of itself, and typically moves a centre by 0.1 eV, or by 0.3 for an early metal's d and 0.7 for a metal's p."}, "notes": ["Our DFT code projects the states on free atoms' orbitals, made orthogonal by Löwdin's method, and our own script averages over energy, so counts and shares are approximate.", "A shell's centre is the mean energy of the middle 80% of its filled states, over all its element's atoms, and its marks are the means around their 10% and 90% points. Its count includes its share of the bonds, so a formally empty shell has one too.", "Energies are from the Fermi level, and states are counted down to −12 eV, or −17 for Ta 5d and Nb 4d. A shell may have gaps between its marks, so its centre is a mean and needn't be a level. Weight in a distant band can pull a mark far out, and the centre too.", "Densities of states are of both spins, and are converged to about 5%, except beside narrow peaks and in dips. Those at the Fermi level are averaged over about 0.1 eV, so beside a steep edge they take in its tail.", "The rest of the states lies in shells that aren't named, such as most elements' outer s, or in no orbital, as between the atoms. Most metals' empty p shells aren't projected on, so their neighbours' counts and shares take in part of that weight.", "These states are calculated without spin–orbit coupling, which would split Ta 5d."], "values": {"filled_shells": {"Ta 5d": {"electrons_per_atom": 3.9, "centre_eV": -2.14, "lower_mark_eV": -4.5, "upper_mark_eV": -0.5}, "Nb 4d": {"electrons_per_atom": 4.3, "centre_eV": -2.13, "lower_mark_eV": -4.5, "upper_mark_eV": -0.5}, "Pd 4d": {"electrons_per_atom": 9.1, "centre_eV": -3.94, "lower_mark_eV": -5.0, "upper_mark_eV": -1.9}}, "states_at_the_fermi_level_per_eV_per_atom": 0.86, "mean_states_per_eV_per_atom_in_ranges_from_the_fermi_level": {"−1.5 to 0 eV": 0.97, "−0.3 to 0 eV": 0.92, "0 to 0.3 eV": 0.83, "0 to 1.5 eV": 0.82}, "shares_at_the_fermi_level_percent": {"Nb 4d": 39, "Ta 5d": 37, "Pd 4d": 10, "the rest": 15}, "states_at_the_fermi_level_per_eV_per_atom_of_its_element": {"Ta 5d": 0.84, "Nb 4d": 0.89, "Pd 4d": 0.34}}, "structure": {"cell": {"a": 13.403, "b": 4.661, "c": 4.717, "beta": 110.49}, "sites": [["Ta", "2a", 0, 0, 0], ["Ta", "4i", 0.1239, 0, 0.614], ["Nb", "2d", 0, 0.5, 0.5], ["Nb", "4i", 0.3772, 0, 0.8653], ["Pd", "4i", 0.25, 0, 0.2158]], "relaxed_in": "r²SCAN", "starting_structure": "a calculated one from the Alexandria database"}, "ground_state": {"method": "r²SCAN", "program": "our DFT code", "energy_above_hull_meV_per_atom": 89, "magnetic_order": "none"}, "notes_on_the_results": {"notes": ["Within 1.5 eV of the Fermi level the density of states, per eV and atom and averaged over about 0.1 eV, is highest (1.32) at −1.20 eV. It stays above half of that from −2.38 to +0.83 eV, which reaches beyond those 1.5 eV. Within 1.5 eV of the Fermi level it is lowest (0.58) at +0.90 eV."]}, "run_times": {"this_property": ["Our DFT code, r²SCAN single point with density of states (8 atoms, 8×8×8 k-mesh, 15×15×15 k-mesh for the density of states): 38 s on 16 vCPUs (AMD EPYC)."]}}